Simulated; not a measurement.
{"material": "P4/nmm ZrSiS(001) on P6₃/mcm Mn₅Ge₃(10-10)", "family": "joints between two conductors", "design": {"substrate": "Mn5Ge3", "film": "ZrSiS", "fit": 1}, "method": "One abrupt interface between two stoichiometric slabs in vacuum, at 0 K, with the film strained to the substrate. Indices are on the axes of each space group's standard setting. Each crystal was relaxed beforehand in r²SCAN+rVV10 in VASP. The learned potential PET-MAD ranked its faces and endings, and with D3 chose the arrangement, and but for magnetic metals and some other magnets set the film's thinning and inner displacements and each slab's far face, which DFT holds as they are. r²SCAN+rVV10 in our DFT code (PAW, 480 eV, dipole correction) relaxed up to 6 Å on each side of the interface, and the same atoms of each slab alone, for up to three pairs of endings. The values are those of the pair with the highest work of separation less the cost of its two cuts, which is the potential's less what the bare slabs gain in DFT.", "check_against_measurements": {"summary": "The works were compared with published values for 30 pairs. The 6 pairs of solid elements, whose values rest on estimated surface energies, were 0.27 J/m² off (root mean square), but the 24 of a metal on a carbide, nitride or boride, mostly measured as liquid drops and then raised by 28% (the median by which the solid metals' calculated surface energies exceed their liquids' measured surface tensions), were 1.3 J/m² too high on average, and their differences hardly beat predicting none (1.15 against 1.26 J/m²). The work functions of 41 faces, nearly all of elements, were 0.31 eV off, and 0.11 eV too low on average. Works between other compounds, and the distance, are unchecked. About a fifth of the library was added after this comparison: most of its magnets, ordered alloys and semimetals, every crystal of over 24 atoms, and those with Pr, Nd or a noble gas.", "properties": {"work of separation": {"bar": "missed, with an error in a change of 1.18 J/m², against a bar of 0.45 and 1.44 for predicting no change", "least_change_taken_as_resolved": "1.45 J/m²"}, "contact potential": {"bar": "missed, with an error in a change of 0.41 eV, against a bar of 0.30 and 0.82 for predicting no change", "least_change_taken_as_resolved": "0.45 eV"}}}, "warnings": ["r²SCAN often makes a magnetic metal's moments too large, as it may Mn₅Ge₃'s.", "Nothing tests how far the two crystals would react in time, or whether this interface could be grown. Other faces, endings or oxygen contents can give very different values."], "caution": "Some of these results are doubtful; see the notes after them.", "substrate": {"formula": "Mn5Ge3", "space_group": "P6_3/mcm", "lattice_lengths_A": [7.166, 7.166, 4.981], "face": "(10-10)", "cells_in_the_ending": 1, "outer_planes_before_relaxing": "Ge₂, Mn₂ at 0.4 Å, Mn₂ at 1.0 Å, Mn₂Ge₂ at 2.5 Å", "on_the_relaxed_bare_face": "each element's outermost atom lies at a depth of 0.0 Å for Ge and 0.5 Å for Mn", "bare_work_function_eV": 4.83}, "film": {"formula": "ZrSiS", "space_group": "P4/nmm", "lattice_lengths_A": [3.544, 3.544, 8.116], "face": "(001)", "cells_in_the_ending": 1, "outer_planes_before_relaxing": "S, Zr at 0.9 Å", "on_the_relaxed_bare_face": "each element's outermost atom lies at a depth of 0.0 Å for S, 1.0 Å for Zr and 3.2 Å for Si", "note": "The lattice lengths are the unstrained crystal's, and the bare levels the strained film's.", "bare_work_function_eV": 4.8}, "fit": "6 cells of ZrSiS(001) on 2 of Mn₅Ge₃(10-10), with [110] along [0001], in 71.4 Å² and 136 atoms; the film is strained by −0.6% and −4.7% in the plane and +2.8% along its normal", "values": {"work_of_separation_J_per_m2": 0.5, "shortest_distance_across_A": 2.41, "contact_potential_eV": -0.03}, "standard_errors": {}, "definitions": {"work_of_separation_J_per_m2": "The energy to part the interface into two relaxed slabs, with the film still strained.", "shortest_distance_across_A": "The shortest distance between an atom of the substrate and one of the film.", "contact_potential_eV": "The film's work function less the substrate's, on the bare faces that join."}, "search": ["the learned potential PET-MAD, with D3's dispersion, relaxed 32 placings, and has a work of separation of 0.98 J/m² for this one", "Mn₅Ge₃ ends, before relaxing and in one cell of its face, in Ge₂, Mn₂ at 0.4 Å, Mn₂ at 1.0 Å, Mn₂Ge₂ at 2.5 Å", "ZrSiS ends, before relaxing and in one cell of its face, in S, Zr at 0.9 Å", "the potential has no spin, and was given V in place of Mn", "in the search, magnetic Mn₅Ge₃ kept its bulk's structure throughout"], "other_endings": [], "bonding": "shortest distance across 2.41 Å (S–Ge, the film's atom first); contacts within 1.17 times their covalent radii and 0.7 Å of both atoms' shortest: S–Ge 2.8 per nm² at 2.41 Å, S–Mn 5.6 per nm² at 2.58 Å, Zr–Ge 2.8 per nm² at 3.04 Å", "magnetism": ["bulk Mn₅Ge₃ is ferromagnetic, with 2.8 to 3.5 µB on Mn and 15.3 µB for each formula unit, which came lowest from 7 collinear starts in VASP's r²SCAN before it was relaxed, by 80 meV for each magnetic atom; longer and non-collinear orders weren't tried, and the real crystal's may differ", "in our DFT code's spheres, which differ from VASP's, its magnetic atoms nearest the interface have 3.3 to 3.6 µB on Mn, against 3.5 to 3.8 µB on Mn at the bare face; inside the slab they have 2.7 to 2.8 µB on Mn", "with spins started as in the bulk, the joined cell has 132.5 µB, and its parts 134.7"], "moments_of_the_structures_atoms_bohr_magnetons": [-0.18, -0.18, 3.45, 3.45, 3.7, 3.7, 3.48, 3.48, -0.17, -0.17, 3.41, 3.44, 2.74, 2.74, -0.17, -0.17, -0.17, -0.17, 2.8, 2.8, 3.45, 3.42, 3.47, 3.59, -0.17, -0.16, 3.61, 3.56, 3.31, 3.31, -0.15, -0.14, -0.18, -0.17, 3.45, 3.45, 3.7, 3.7, 3.48, 3.48, -0.17, -0.17, 3.44, 3.41, 2.81, 2.81, -0.17, -0.17, -0.18, -0.17, 2.8, 2.8, 3.42, 3.45, 3.59, 3.47, -0.16, -0.17, 3.56, 3.62, 3.31, 3.31, -0.14, -0.15, 0.0, 0.0, 0.0, 0.0, 0.0, -0.0, -0.0, -0.0, 0.0, 0.0, 0.0, -0.0, 0.0, 0.0, 0.0, 0.0, 0.0, -0.0, -0.0, 0.0, 0.0, 0.0, -0.03, -0.01, 0.0, 0.0, 0.0, 0.0, 0.0, -0.0, -0.0, 0.0, -0.0, -0.0, 0.0, -0.01, 0.0, 0.0, 0.0, 0.0, 0.0, -0.0, 0.0, 0.01, 0.0, 0.0, 0.04, 0.03, 0.0, 0.0, 0.0, 0.0, 0.0, -0.0, 0.0, -0.0, 0.0, 0.0, 0.04, -0.0, 0.0, 0.0, 0.0, 0.0, 0.0, -0.0, -0.0, 0.01, 0.0, 0.0, -0.03, 0.03], "structure": {"cell_A": [[4.981, 0.0, 0.0], [0.0, 14.331, 0.0], [0.0, 0.0, 40.96]], "symbols": "Ge Ge Mn Mn Mn Mn Mn Mn Ge Ge Mn Mn Mn Mn Ge Ge Ge Ge Mn Mn Mn Mn Mn Mn Ge Ge Mn Mn Mn Mn Ge Ge Ge Ge Mn Mn Mn Mn Mn Mn Ge Ge Mn Mn Mn Mn Ge Ge Ge Ge Mn Mn Mn Mn Mn Mn Ge Ge Mn Mn Mn Mn Ge Ge S Zr Si Si Zr S S Zr Si Si Zr S S Zr Si Si Zr S S Zr Si Si Zr S S Zr Si Si Zr S S Zr Si Si Zr S S Zr Si Si Zr S S Zr Si Si Zr S S Zr Si Si Zr S S Zr Si Si Zr S S Zr Si Si Zr S S Zr Si Si Zr S", "substrate_atoms": 64, "positions_from_the_learned_potential_A": [[3.74, 5.0, 6.58], [1.25, 2.17, 6.58], [0.0, 7.17, 6.96], [2.49, 7.17, 6.96], [1.25, 4.45, 7.53], [3.74, 2.72, 7.53], [3.74, 5.31, 9.03], [1.25, 1.85, 9.03], [3.74, 0.75, 9.03], [1.25, 6.41, 9.03], [3.74, 2.72, 10.53], [1.25, 4.45, 10.53], [0.0, 0.0, 11.1], [2.49, 0.0, 11.1], [1.25, 2.17, 11.48], [3.74, 5.0, 11.48], [3.74, 1.41, 12.78], [1.25, 5.75, 12.78], [0.0, 3.58, 13.17], [2.49, 3.58, 13.17], [1.25, 0.86, 13.74], [3.74, 6.3, 13.74], [3.74, 1.73, 15.24], [1.25, 5.44, 15.24], [3.74, 4.34, 15.24], [1.25, 2.83, 15.24], [3.74, 6.3, 16.73], [1.25, 0.86, 16.73], [0.0, 3.58, 17.3], [2.49, 3.58, 17.3], [1.25, 5.75, 17.69], [3.74, 1.41, 17.69], [3.74, 12.16, 6.58], [1.25, 9.33, 6.58], [0.0, 14.33, 6.96], [2.49, 14.33, 6.96], [1.25, 11.61, 7.53], [3.74, 9.88, 7.53], [3.74, 12.48, 9.03], [1.25, 9.02, 9.03], [3.74, 7.92, 9.03], [1.25, 13.58, 9.03], [3.74, 9.88, 10.53], [1.25, 11.61, 10.53], [0.0, 7.17, 11.1], [2.49, 7.17, 11.1], [1.25, 9.33, 11.48], [3.74, 12.16, 11.48], [3.74, 8.58, 12.78], [1.25, 12.92, 12.78], [0.0, 10.75, 13.17], [2.49, 10.75, 13.17], [1.25, 8.03, 13.74], [3.74, 13.47, 13.74], [3.74, 8.9, 15.24], [1.25, 12.6, 15.24], [3.74, 11.5, 15.24], [1.25, 9.99, 15.24], [3.74, 13.47, 16.73], [1.25, 8.03, 16.73], [0.0, 10.75, 17.3], [2.49, 10.75, 17.3], [1.25, 12.92, 17.69], [3.74, 8.58, 17.69], [3.74, 13.14, 34.38], [3.74, 10.75, 33.37], [2.49, 11.94, 31.19], [0.0, 11.94, 31.19], [3.74, 13.14, 29.01], [3.74, 10.75, 28.06], [3.74, 13.14, 26.0], [3.74, 10.75, 25.06], [2.48, 11.92, 22.9], [0.01, 11.92, 22.9], [3.74, 13.12, 20.83], [3.73, 10.87, 19.53], [3.74, 3.58, 34.38], [3.74, 1.19, 33.37], [2.49, 2.39, 31.19], [0.0, 2.39, 31.19], [3.74, 3.58, 29.01], [3.74, 1.19, 28.06], [3.74, 3.58, 26.0], [3.74, 1.19, 25.06], [2.5, 2.41, 22.9], [4.97, 2.41, 22.9], [3.74, 3.6, 20.66], [3.74, 1.14, 20.01], [1.25, 1.19, 34.38], [1.25, 13.14, 33.37], [0.0, 14.33, 31.19], [2.49, 14.33, 31.19], [1.25, 1.19, 29.01], [1.25, 13.14, 28.06], [1.25, 1.2, 26.0], [1.25, 13.14, 25.06], [0.0, 0.0, 22.94], [2.49, 14.33, 22.95], [1.25, 1.21, 20.83], [1.25, 13.19, 20.01], [3.74, 8.36, 34.38], [3.74, 5.97, 33.37], [2.49, 7.16, 31.19], [0.0, 7.16, 31.19], [3.74, 8.36, 29.01], [3.74, 5.97, 28.06], [3.74, 8.36, 26.0], [3.74, 5.97, 25.06], [2.49, 7.17, 22.84], [0.0, 7.17, 22.84], [3.73, 8.37, 20.62], [3.74, 5.96, 19.6], [1.25, 5.97, 34.38], [1.25, 3.58, 33.37], [0.0, 4.78, 31.19], [2.49, 4.78, 31.19], [1.25, 5.97, 29.01], [1.25, 3.58, 28.06], [1.25, 5.97, 26.0], [1.25, 3.58, 25.06], [0.0, 4.79, 22.84], [2.49, 4.79, 22.84], [1.24, 5.96, 20.62], [1.24, 3.46, 19.53], [1.25, 10.75, 34.38], [1.25, 8.36, 33.37], [0.0, 9.55, 31.19], [2.49, 9.55, 31.19], [1.25, 10.75, 29.01], [1.25, 8.36, 28.06], [1.25, 10.75, 26.0], [1.25, 8.36, 25.06], [4.98, 9.54, 22.84], [2.49, 9.54, 22.84], [1.25, 10.73, 20.66], [1.24, 8.37, 19.6]], "relaxed_positions_A": [[3.74, 5.0, 6.58], [1.25, 2.17, 6.58], [0.0, 7.17, 6.96], [2.49, 7.17, 6.96], [1.25, 4.45, 7.53], [3.74, 2.72, 7.53], [3.74, 5.31, 9.03], [1.25, 1.85, 9.03], [3.74, 0.75, 9.03], [1.25, 6.41, 9.03], [3.74, 2.72, 10.53], [1.25, 4.45, 10.53], [0.0, 0.0, 11.1], [2.49, 0.0, 11.1], [1.25, 2.17, 11.48], [3.74, 5.0, 11.48], [3.74, 1.41, 12.76], [1.25, 5.77, 12.82], [-0.0, 3.59, 13.2], [2.49, 3.59, 13.2], [1.25, 0.88, 13.72], [3.74, 6.27, 13.76], [3.74, 1.71, 15.16], [1.24, 5.5, 15.3], [3.74, 4.31, 15.31], [1.25, 2.85, 15.28], [3.74, 6.22, 16.86], [1.25, 0.82, 16.66], [0.02, 3.58, 17.48], [2.47, 3.58, 17.48], [1.25, 5.84, 17.79], [3.74, 1.42, 17.66], [3.74, 12.16, 6.58], [1.25, 9.33, 6.58], [0.0, 14.33, 6.96], [2.49, 14.33, 6.96], [1.25, 11.61, 7.53], [3.74, 9.88, 7.53], [3.74, 12.48, 9.03], [1.25, 9.02, 9.03], [3.74, 7.92, 9.03], [1.25, 13.58, 9.03], [3.74, 9.88, 10.53], [1.25, 11.61, 10.53], [0.0, 7.17, 11.1], [2.49, 7.17, 11.1], [1.25, 9.33, 11.48], [3.74, 12.16, 11.48], [3.74, 8.56, 12.82], [1.25, 12.92, 12.75], [0.0, 10.74, 13.2], [2.49, 10.74, 13.2], [1.25, 8.05, 13.76], [3.74, 13.45, 13.72], [3.74, 8.82, 15.3], [1.25, 12.62, 15.16], [3.74, 11.47, 15.28], [1.25, 10.01, 15.31], [3.74, 13.49, 16.67], [1.25, 8.09, 16.85], [-0.02, 10.73, 17.48], [2.51, 10.73, 17.48], [1.25, 12.89, 17.66], [3.74, 8.48, 17.79], [3.74, 13.13, 34.63], [3.74, 10.74, 33.62], [2.49, 11.93, 31.44], [0.0, 11.93, 31.44], [3.74, 13.13, 29.26], [3.74, 10.74, 28.31], [3.74, 13.13, 26.26], [3.74, 10.74, 25.31], [2.49, 11.92, 23.12], [0.0, 11.92, 23.12], [3.74, 13.12, 21.02], [3.74, 10.84, 19.74], [3.74, 3.57, 34.63], [3.74, 1.19, 33.62], [2.49, 2.38, 31.44], [0.0, 2.38, 31.44], [3.74, 3.57, 29.26], [3.74, 1.18, 28.31], [3.74, 3.58, 26.26], [3.74, 1.19, 25.31], [2.49, 2.4, 23.12], [4.98, 2.4, 23.12], [3.74, 3.57, 20.91], [3.74, 1.13, 20.05], [1.24, 1.19, 34.63], [1.25, 13.13, 33.62], [0.0, 14.32, 31.44], [2.49, 14.32, 31.44], [1.25, 1.18, 29.26], [1.25, 13.13, 28.31], [1.24, 1.19, 26.26], [1.25, 13.13, 25.31], [0.0, -0.01, 23.15], [2.49, 14.32, 23.15], [1.25, 1.2, 21.01], [1.25, 13.19, 20.05], [3.74, 8.35, 34.63], [3.74, 5.96, 33.62], [2.49, 7.16, 31.44], [0.0, 7.16, 31.44], [3.74, 8.35, 29.26], [3.74, 5.96, 28.31], [3.74, 8.35, 26.26], [3.74, 5.96, 25.31], [2.49, 7.16, 23.07], [0.0, 7.16, 23.07], [3.74, 8.36, 20.83], [3.74, 5.93, 19.87], [1.24, 5.96, 34.63], [1.25, 3.57, 33.62], [0.0, 4.77, 31.44], [2.49, 4.77, 31.44], [1.25, 5.96, 29.26], [1.25, 3.57, 28.31], [1.24, 5.96, 26.26], [1.25, 3.57, 25.31], [0.0, 4.77, 23.08], [2.49, 4.77, 23.08], [1.25, 5.95, 20.83], [1.25, 3.47, 19.74], [1.24, 10.74, 34.63], [1.25, 8.35, 33.62], [0.0, 9.55, 31.44], [2.49, 9.54, 31.44], [1.25, 10.74, 29.26], [1.25, 8.35, 28.31], [1.24, 10.74, 26.26], [1.25, 8.35, 25.31], [4.98, 9.54, 23.08], [2.49, 9.54, 23.08], [1.25, 10.75, 20.91], [1.25, 8.39, 19.87]], "largest_force_eV_per_A": 0.06}, "notes_on_the_results": {"warnings": ["ZrSiS has few states at its Fermi level, which its faces, strain or doping can therefore move, and it's calculated without spin–orbit coupling."]}, "run_times": ["structure search with the learned potential PET-MAD and D3 (136 atoms): 218 s on 16 vCPUs (AMD EPYC).", "r²SCAN+rVV10 relaxation of a slab in our DFT code, 3 runs (64 to 136 atoms): 80 to 2,536 s each on 16 vCPUs (AMD EPYC, Intel Xeon).", "r²SCAN+rVV10 single point of a slab in our DFT code (136 atoms): 335 s on 60 vCPUs (AMD EPYC).", "r²SCAN+rVV10 single point of a slab in our DFT code, 2 runs (64 to 72 atoms): 35 to 133 s each on 16 vCPUs (AMD EPYC)."]}